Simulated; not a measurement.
{"step": "SiHN(CH3)2* → SiN(CH3)2* + H*", "face": "C54-TiSi₂(111)", "about": "Part of a network of reactions for the thermal atomic layer deposition of TiSi2 on itself. The slab was cut from the crystal at rev-vdW-DF2's lattice (a = 4.805, b = 8.267, c = 8.541 Å), and is 6.9 Å thick, with its lowest 42% of atoms held and Si outermost. In rev-vdW-DF2 it had the lowest surface energy of 26 endings of 9 low-index faces that aren't polar, each in its smallest cell, at chemical potentials midway between those of the film's equilibria with its two neighbouring solids. In rev-vdW-DF2's tests of this slab with Cl, CO and an adatom, a finer k-mesh than the energies' moved an energy of adsorption by up to 0.01 eV (1.1%), a wider cell (where the site was the same) by 0.006 eV (0.5%), and more held layers by 0.04 eV (3.5%), where the percentages are of those energies' mean size. The film is taken to be this form of the crystal, though it may grow in another, or be amorphous.", "method": "Plane-wave PAW DFT in our DFT code. rev-vdW-DF2 made the structures and vibrations, from starts that learned potentials proposed, and r²SCAN+rVV10, optB88-vdW and RPBE are single points on those structures. optB88-vdW is close kin to rev-vdW-DF2, so their agreement shows little, and RPBE has no dispersion, so it binds large fragments too weakly. A star marks what is adsorbed. Each fragment is alone in its cell on a clean face, where a film that grows is crowded and rough. Energies are electronic, with no zero-point energy unless they say so. The slab is Ti24Si48, with its lowest 30 atoms held, in a cell of 1.36 nm² by 25 Å, with a dipole correction. Its k-mesh is 2×2 shifted for structures and 3×3 for energies, which are extrapolated from a Gaussian smearing of 0.2 eV. Each energy had a search for lower electronic states. rev-vdW-DF2's also tested for a magnet, and the other methods have spin only where it found one. Wavenumbers are with the slab held still, so by the reduced mass the stretch of a bond to one of its atoms is too low, by up to about half where that atom is much the lighter. Reactants and products are each at their lowest found, and apart, from runs that aren't among those timed here. Atoms count as bonded within 1.22 times the sum of their covalent radii plus 0.1 Å, and hollows of different stacking aren't told apart.", "search": "The learned potential PET-MAD began 18 scans and 40 guesses with the bonds half made, and refined the lowest, which it also tried at 24 other places. Another learned potential climbed from 32 copies of the lowest tops. DFT tried 4 of the lowest paths, and a lower one may exist. Moves between sites and conformers are taken to be faster than the step. One calculator jumped between all these structures, which is the likely cause of any warning on its trajectory's energy.", "known_errors": ["Against 15 barriers of small molecules on Ru, Rh, Ir and NiAl, derived from measurements (three are those of functionals that match molecular beams, one of them RPBE), the mean absolute error was 0.41 eV (46% of the mean size) in rev-vdW-DF2, 0.50 (55%) in r²SCAN+rVV10, 0.35 (39%) in optB88-vdW and 0.16 (18%) in RPBE. On average rev-vdW-DF2 put the 7 from the gas 0.56 eV (77%) too low, the 5 splittings on the surface 0.29 eV (31%) too low and the 3 recombinations 0.28 eV (22%) too high. In rev-vdW-DF2, 29 differences between them of over 0.2 eV (0.87 on average) were 58% off, and 86% had the right sign. So rev-vdW-DF2 missed our pass mark (0.2 eV and 25%, with differences under 50% off and 85% right in sign). RPBE met it. Trends between faces are barely tested. No measured case had a halogen, a precursor or a large ligand, or was on Mo or a silicide.", "A random 162 steps were searched again on PET-MAD alone, about three times as hard and from another seed. In rev-vdW-DF2 its top was over 0.1 eV lower (about 14% of a typical barrier) in 24, and that much higher in 11. Only 10 of the lower ones were converged saddles that lead to the products, and those were at most 0.5 eV lower.", "As a test of the program alone, VASP made r²SCAN+rVV10 single points on the same structures for 1099 steps of smaller fragments without spin. Its barriers differed from our DFT code's by a mean 0.004 eV (0.6% of their mean size), and by at most 0.03."], "outcome": "The top is a saddle that was converged on DFT's forces, with a negative curvature along its mode. DFT relaxations from its two sides gave the structures before and after it. Those could stop at 0.05 eV/Å, so either may be a shelf and no true minimum.", "top_above_the_reactants_eV": {"rev-vdW-DF2": 0.52, "r²SCAN+rVV10": 0.53, "optB88-vdW": 0.59, "RPBE": 0.63, "range": "0.11 eV, 19% of their mean size (0.07 eV without RPBE)"}, "reaction_energy_eV": {"rev-vdW-DF2": 0.09, "r²SCAN+rVV10": 0.17, "optB88-vdW": 0.19, "RPBE": 0.33, "range": "0.24 eV, 123% of their mean size (0.10 eV without RPBE)", "signs": "agree"}, "rates": {"about": "By transition-state theory, at kT/h over the highest in free energy of the top and the two sides, with no tunnelling, diffusion or count of equivalent paths. Where two fragments meet, a constant is per site, and is to be multiplied by both coverages. The adsorbate's atoms vibrate harmonically on a rigid slab, with imaginary modes and those under 50 cm⁻¹ raised to that, which understates the entropy of what is loosely bound.", "°C": [200, 300, 400], "forward": {"rev-vdW-DF2_zero_point_change_to_the_top_eV": -0.09, "rev-vdW-DF2_prefactor_over_the_top_at_300_°C_per_s": "4.6e+12", "log10_rate_constant_per_s": {"rev-vdW-DF2": [8.0, 8.9, 9.5], "r²SCAN+rVV10": [7.9, 8.8, 9.4], "optB88-vdW": [7.3, 8.3, 9.0], "RPBE": [6.9, 7.9, 8.7], "range": [1.1, 1.0, 0.8], "range_without_RPBE": [0.7, 0.6, 0.5]}}, "backward": {"rev-vdW-DF2_zero_point_change_to_the_top_eV": -0.05, "rev-vdW-DF2_prefactor_over_the_top_at_300_°C_per_s": "6.9e+12", "log10_rate_constant_per_s": {"rev-vdW-DF2": [8.8, 9.5, 10.1], "r²SCAN+rVV10": [9.4, 10.1, 10.5], "optB88-vdW": [9.1, 9.8, 10.3], "RPBE": [10.1, 10.6, 11.0], "range": [1.3, 1.1, 0.9], "range_without_RPBE": [0.6, 0.6, 0.4]}}}, "in_rev-vdW-DF2": {"apart": {"SiHN(CH3)2*": "Si to 2 Si and 1 Ti", "SiN(CH3)2*": "Si to 3 Si and 2 Ti", "H*": "H to 1 Si and 1 Ti"}, "along_the_path": {"before": {"eV_against_the_top_on_the_structures_mesh": -0.12, "parting_Si10–H11_Å": 1.65, "bonded": "Si to 2 Si and 2 Ti; H to 1 Ti"}, "top": {"eV_against_the_top_on_the_structures_mesh": 0.0, "parting_Si10–H11_Å": 2.13, "bonded": "Si to 2 Si and 1 Ti; H to 1 Si and 1 Ti"}, "after": {"eV_against_the_top_on_the_structures_mesh": -0.1, "parting_Si10–H11_Å": 3.11, "bonded": "Si to 3 Si and 2 Ti; H to 1 Si and 1 Ti"}}, "at_the_top": {"bonds_to_the_slab_Å": {"Si10–Si(s)": [2.29, 2.42], "Si10–Ti(s)": [2.53], "H11–Si(s)": [1.83], "H11–Ti(s)": [1.87]}, "own_bonds_Å": {"C1–N5": 1.46, "N5–C6": 1.46, "N5–Si10": 1.71}, "bader_charge_e": -0.51, "bader_charges_e": {"C1": 0.34, "N5": -1.45, "C6": 0.35, "Si10": 0.6}, "work_function_eV": {"clean": 4.68, "with_it": 4.11}, "d_band_centre_of_the_bonded_atoms_when_clean_eV": 1.13, "largest_move_of_a_slab_atom_Å": 0.35, "wavenumbers_cm-1": "414i 53 64 80 142 165 181 204 230 275 356 385 636 680 970 1046 1072 1119 1155 1264 1313 1394 1416 1418 1430 1441 1463 2889 2893 2940 2947 3000 3014", "structure_Å": "C1 0.00 0.00 2.88; H2 0.90 -0.64 2.93; H3 -0.52 -0.05 3.85; H4 -0.66 -0.42 2.11; N5 0.34 1.38 2.56; C6 1.19 2.03 3.55; H7 1.41 3.06 3.25; H8 2.16 1.49 3.66; H9 0.70 2.04 4.54; Si10 0.13 2.03 0.99; H11 -1.89 1.42 0.76; Ti(s) -1.47 2.01 -0.96; Si(s) 0.49 0.43 -0.79; Si(s) -0.04 4.19 0.28; Si(s) -3.10 0.30 -0.04"}}, "run_times": ["a search for a fragment's poses with the learned potential PET-MAD (83 atoms): 689 s on 16 vCPUs (AMD EPYC).", "a search for a step's saddles with the learned potential PET-MAD (83 atoms): 1,162 s on 16 vCPUs (AMD EPYC).", "rev-vdW-DF2 search for a saddle and its ends in our DFT code, with the learned potential PET-MAD choosing the steps, 2 runs (83 atoms): 341 to 872 s each on 16 vCPUs (AMD EPYC).", "rev-vdW-DF2 relaxation of a slab in our DFT code (72 atoms): 25 s on 16 vCPUs (AMD EPYC).", "rev-vdW-DF2 single point on a slab in our DFT code, with a search for lower electronic states, 3 runs (72 to 83 atoms): 14 to 272 s each on 16 vCPUs (AMD EPYC).", "r²SCAN+rVV10 single point on a slab in our DFT code, with a search for lower electronic states, 2 runs (72 to 83 atoms): 85 to 114 s each on 16 vCPUs (AMD EPYC).", "optB88-vdW single point on a slab in our DFT code, with a search for lower electronic states, 2 runs (72 to 83 atoms): 27 to 57 s each on 16 vCPUs (AMD EPYC).", "RPBE single point on a slab in our DFT code, with a search for lower electronic states, 2 runs (72 to 83 atoms): 19 to 38 s each on 16 vCPUs (AMD EPYC).", "searches for saddles and their ends with a learned potential, and not DFT (83 atoms): 35 s on one shared H100.", "rev-vdW-DF2 force constants of an adsorbate by finite differences in our DFT code, 2 runs (83 atoms): 522 to 592 s each on 16 vCPUs (AMD EPYC)."]}